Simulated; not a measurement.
{"formula": "Ag2Ga2SeS3", "space_group": "C2", "property": "lattice thermal conductivity", "of": {"temperature_K": 600}, "method": {"name": "the phonons' Boltzmann equation with three-phonon, four-phonon and isotope scattering, and wave-like tunnelling between branches, on forces from r²SCAN", "program": "The DFT code, phono3py 4.13 and FourPhonon 1.3, with our own scripts for the force constants", "known_error": "In our tests near 300 K, some in PBEsol, crystals that were too anharmonic for this method or had imaginary modes came out at 0.3 to 4 times the measured value."}, "notes": ["Se and S are ordered here on sites with like surroundings, over which a real sample may mix them at random. The conductivity is the ordered model's. Scattering by disorder is left out, so the disordered alloy's may be several times lower, above all where it mixes unlike masses.", "Wavevectors q are in the reciprocal axes of the conventional cell.", "The remaining notes are on the crystal's structure and ground state.", "r²SCAN puts Cu's and Ag's filled d levels too high, so such a compound's gap is typically 0.6 to 1.1 eV too narrow, and can close."], "caution": "Some of these results are doubtful; see the notes after them.", "structure": {"cell": {"a": 11.988, "b": 5.763, "c": 5.877, "beta": 118.54}, "sites": [["Ag", "4c", 0.135, 0, 0.871], ["Ga", "4c", 0.126, 0.4825, 0.3803], ["Se", "2a", 0, 0.7101, 0], ["S", "2b", 0, 0.2732, 0.5], ["S", "4c", 0.249, 0.2322, 0.2919]], "relaxed_in": "r²SCAN", "starting_structure": "a calculated one from the Materials Project"}, "values": {"conductivity_W_per_m_K": null}, "ground_state": {"method": "r²SCAN", "program": "dft", "energy_above_hull_meV_per_atom": 3, "magnetic_order": "none"}, "notes_on_the_results": {"notes": ["The conductivity isn't settled, since in displacements as large as thermal motion's at 600 K the cubic forces are 31.0% of the harmonic ones, and we trust force constants of the lattice at rest only up to 30%. The fitted force constants give no imaginary phonon.", "Its phonons' widths are on average 9.8% of their frequencies, where we trust this perturbation theory only up to 8%. Without four-phonon scattering, whose calculated rates are unsure once they are so high, the mean width would be 6.1%. The solution itself came to 0.45 W/(m K), as a mean over directions. That and the figures below may be far off, and count as no values. In our tests, crystals that were too anharmonic mostly came out at 0.4 to 0.9 times their measured conductivities, but CuI at 4 times. The force constants were fitted to the forces in 178 randomly displaced supercells, with Born charges found by perturbation theory with r²SCAN.", "By direction, the solution came to 0.46 W/(m K) along a, 0.45 along b and 0.48 along c, and its principal values are 0.43, 0.45 and 0.48. The lowest lies 20° from the normal to b and c.", "The heat capacity is 1.82 MJ/(m³ K). In displacements as large as classical thermal motion's, the cubic forces are 31% of the harmonic ones. The strongest bonds set that figure, which says little of a loosely held atom. Over all the modes, most of which carry little heat, the phonons' widths are on average 9.8% of their frequencies, and would be 6.1% without four-phonon scattering. Four-phonon collisions make 39% of the scattering of those that carry the heat.", "Half of the heat is carried by phonons below 34 cm⁻¹, and nine tenths below 118, in a spectrum that reaches 378 and whose widest gap runs from 255 to 291. Half is carried by free paths of over 2.8 nm, in modes that hold 1.1% of the heat capacity. Half is carried by phonons that are faster than 1.6 km/s, and half by those that live longer than 1.9 ps. These medians follow whichever modes still carry the heat, so more scattering can raise them.", "By frequency, in steps of 25 cm⁻¹ from zero, the shares of the heat are 40, 30, 10, 4, 7, 2, 2, 0 and 1%, with 5% above 225. By branch, counted from the lowest at each wavevector, the first 6 carry 23, 27, 10, 7, 6 and 4%, and the other 18 together 22%.", "These are the 8 modes with the largest shares of the heat on this mesh of 1,430 wavevectors, each with its number of equivalent wavevectors, its frequency, speed and lifetime, and their joint share: branch 1 at q = (0, 0, 1/11), ×2, 10 cm⁻¹, 2.2 km/s, 40 ps, 4.5%; branch 2 at q = (0, 1/13, 0), ×2, 11 cm⁻¹, 2.3 km/s, 45 ps, 4.3%; branch 2 at q = (1/5, 0, −1/11), ×2, 16 cm⁻¹, 2.4 km/s, 18 ps, 2.6%; branch 1 at q = (1/5, 0, −1/11), ×2, 10 cm⁻¹, 1.8 km/s, 30 ps, 2.5%; branch 1 at q = (1/5, 1/13, 0), ×4, 12 cm⁻¹, 1.6 km/s, 18 ps, 1.9%; branch 3 at q = (0, 1/13, 0), ×2, 18 cm⁻¹, 4.0 km/s, 6.1 ps, 1.7%; branch 2 at q = (0, 1/13, 1/11), ×4, 15 cm⁻¹, 2.1 km/s, 9.5 ps, 1.6%; branch 2 at q = (1/5, 1/13, −1/11), ×4, 15 cm⁻¹, 1.7 km/s, 13 ps, 1.5%. The modes nearest Γ also stand for the longer waves that the mesh misses, so their shares, and those of the lowest frequencies, depend on the mesh. The four-phonon rates are sampled at random, so the lifetime and share of a mode that is scattered mostly that way can be far off.", "It would be 49% higher without four-phonon scattering, the same with one isotope of each element, and 1% lower by relaxation times, which treat every collision as resisting the flow. Tunnelling between modes gives 42% of it, or 0.19 W/(m K), which is left out of the shares of the heat above. Our own correction for the longest sound waves, which phono3py's mesh samples poorly, gives 7% of the conductivity. In grains of 100 nm, whose walls scatter every phonon, it is 0.42 W/(m K), or 93% as much. Of the heat in those grains, tunnelling aside, half is carried below 37 cm⁻¹ and nine tenths below 131, and the lowest three branches carry 55%. With the bulk crystal's tunnelling, the conductivity within such a grain is 0.43 W/(m K) along a, 0.41 along b and 0.43 along c. Tunnelling isn't calculated again for the mean values without four-phonon scattering, with one isotope of each element and in grains, but is held at 0.19 W/(m K).", "By the fitted force constants, the lowest optical mode at Γ is 27 cm⁻¹, with 77% of its kinetic energy on Ag; and the lowest mode of the waves that double the cell, at the zone-boundary point q = (1, 0, 0), is 28 cm⁻¹, with 78% of its kinetic energy on Ag and 15% on Se. Under 40 cm⁻¹ the fit can be off by tens of cm⁻¹, and can hide a weak instability.", "At 600 K its phonons are strongly damped. Heat then also shifts their frequencies, which is left out, and can change the value by a third or more.", "A separate calculation of its harmonic spectrum, by frozen waves, found no imaginary mode at its own wavevectors."]}, "run_times": {"this_property": ["Drawing of randomly displaced supercells: 1 s on 4 vCPUs (AMD EPYC).", "r²SCAN single point, 64 runs: from 7 s (40 atoms, 2×2×2 k-mesh) to 17 s (40 atoms, 12 k-points) on 16 vCPUs (AMD EPYC), summing to 12 min.", "r²SCAN single point, 118 runs: from 13 s (24 atoms, 9 k-points) to 36 s (32 atoms, 12 k-points) on 4 vCPUs (AMD EPYC), summing to 46 min.", "r²SCAN DFPT permittivity and Born charges with their ground state (8 atoms, 128 k-points, 726-point k-mesh for the density and further k-points of its own for the field's response): 1.9 min on 16 vCPUs (AMD EPYC).", "phono3py and FourPhonon, phonon Boltzmann transport with three-phonon scattering and randomly sampled four-phonon processes, after a fit of force constants to given forces (8 atoms, 1,430 three-phonon q-points): 3.9 min on 16 vCPUs (AMD EPYC).", "Together these used 7.7 vCPU-hours."]}}